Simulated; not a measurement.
{"material": "amorphous Ge₂₂Sb₁₈Se₆₀", "family": "infrared chalcogenide glasses", "design": {"base": "Se", "second": "Sb", "second_percent": 18, "third": "Ge", "third_percent": 22, "fourth": null, "fourth_percent": 0}, "nominal_atomic_percent": {"Ge": 22.0, "Sb": 18.0, "Se": 60.0}, "method": "One cell of this glass, which learned potentials quenched from the melt and DFT then relaxed. One cell's values scatter about the glass's. The melts were cooled under a load, which was chosen to bring six trial glasses near their measured densities. So fast a quench leaves more disorder than a real glass has, and the composition may really crystallise or unmix. VASP then calculated the cells in r²SCAN+rVV10 at one k-point, without spin. A cell counts as relaxed if no force is over 0.15 eV/Å. A learned potential proposes how the ions follow a strain or a field, and directions in which it slides are pinned. That can leave one cell's modulus a fifth too high. The moduli are Voigt's averages, an upper bound. Neighbours are counted within 0.4 Å of the sum of their covalent radii but not across four-membered rings, and their means are over the atoms. The mean bond length averages each kind of bond's median. The formation energy is from the elements' crystals and molecules, whose runs had their own cutoff and k-meshes, with no correction. The electrons' responses are plain r²SCAN's. The spectrum is of independent electrons on a finer mesh, with the empty bands raised by HSE06's shift. Tauc's line is fitted where α is 100,000 to 400,000 per cm. The index is at 1550 nm, from that spectrum alone. The index leaves out the defects' absorption, below the Tauc gap or under 0.25 eV in r²SCAN. A nearly gapless cell's index can be a fifth from the others'.", "check_against_measurements": {"summary": "Against measurements on chalcogenide films and glasses, this method's mean error, and its root-mean-square error in a change, were: density 3% low and 4% (32 cases, and 1 with no value); Young's modulus 14% low and 20% (32 cases); index 7% high and 11% (18 cases); dielectric constant κ 4% high and 24% (8 cases, and 2 with no value); Tauc gap 22% low and 29% (27 cases). Over amorphous materials of all sorts, they were 1% high and 2% for 50 bond lengths, and 1% high and 13% for 53 coordination numbers. Between like materials the Tauc gap did no better than predicting no change. There were too few cases to judge dielectric constant κ. No formation energy or thermal conductivity was compared.", "properties": {"density": {"bar": "met", "least_change_taken_as_resolved": "10%"}, "Young's modulus": {"bar": "missed, with an error in a change of 20%, against a bar of 13% and 44% for predicting no change", "least_change_taken_as_resolved": "22%"}, "refractive index": {"bar": "missed, with an error in a change of 11%, against a bar of 3.5% and 22% for predicting no change", "least_change_taken_as_resolved": "13%"}, "mean bond length": {"bar": "missed, with an error in a change of 2.7% among films, against a bar of 2% and 22% for predicting no change", "least_change_taken_as_resolved": "4%"}, "mean coordination number": {"bar": "missed, with an error in a change of 13% (15% among films), against a bar of 10% and 69% for predicting no change", "least_change_taken_as_resolved": "17%"}}, "failed": {"Tauc gap, between like materials": "an error in a change of 29%, against a bar of 9% and 24% for predicting no change"}}, "atoms_in_the_cell": {"Ge": 22, "Sb": 18, "Se": 60}, "density_g_per_cm3": 4.723, "youngs_modulus_gpa": 18.477, "mean_coordination": 2.68, "mean_bond_length_angstrom": 2.505, "formation_energy_ev_per_atom": -0.19, "bulk_modulus_gpa": 15.844, "shear_modulus_gpa": 7.076, "failures": [], "structure_from_the_learned_potential": {"cubic_cell_side_angstrom": 14.35, "positions_angstrom": {"Ge": [[6.571, 3.966, 5.339], [4.838, 1.707, 9.219], [9.846, 12.633, 10.922], [14.295, 6.587, 7.113], [12.645, 11.136, 5.477], [8.729, 4.726, 13.212], [12.964, 3.204, 6.738], [1.001, 4.897, 4.305], [11.397, 10.392, 12.771], [8.985, 10.194, 5.105], [1.328, 8.224, 1.439], [11.157, 3.775, 10.335], [4.951, 13.892, 2.105], [13.854, 4.148, 11.829], [2.033, 11.714, 1.635], [9.313, 2.812, 1.978], [4.707, 8.466, 9.991], [9.414, 9.44, 1.488], [12.39, 3.646, 4.25], [11.755, 7.869, 3.808], [0.335, 0.23, 4.601], [2.924, 9.082, 12.964]], "Sb": [[12.812, 12.624, 1.866], [2.256, 5.099, 13.425], [6.648, 2.859, 2.223], [7.053, 8.856, 13.343], [6.639, 8.01, 6.259], [4.924, 10.028, 2.634], [1.656, 0.076, 8.144], [7.582, 6.566, 10.104], [2.182, 1.258, 11.508], [9.706, 5.508, 6.737], [5.782, 2.074, 12.585], [13.639, 13.001, 10.785], [4.703, 5.683, 2.952], [7.47, 13.172, 8.93], [4.557, 0.258, 5.393], [12.364, 0.95, 0.857], [2.477, 9.191, 7.606], [12.816, 9.503, 8.97]], "Se": [[3.478, 1.103, 3.149], [10.594, 10.906, 6.666], [10.34, 4.502, 0.588], [0.719, 10.472, 0.202], [7.55, 5.29, 3.692], [9.263, 11.285, 3.022], [3.401, 10.417, 9.76], [7.1, 1.737, 4.675], [9.885, 0.601, 1.356], [12.143, 7.32, 6.694], [6.93, 10.607, 6.244], [4.663, 8.024, 4.456], [2.17, 5.391, 2.234], [4.235, 14.175, 10.562], [4.065, 12.32, 0.521], [0.849, 13.725, 1.966], [13.593, 0.908, 7.083], [6.461, 4.372, 13.871], [12.211, 5.747, 11.103], [2.498, 12.927, 6.248], [7.417, 8.075, 1.461], [1.0, 7.445, 13.338], [10.784, 3.253, 7.95], [11.552, 13.078, 12.577], [5.0, 3.623, 10.562], [12.73, 2.163, 11.079], [13.478, 9.727, 3.834], [0.215, 4.387, 7.975], [13.729, 2.094, 3.004], [10.154, 3.002, 4.273], [7.287, 4.598, 7.5], [6.974, 1.284, 8.288], [12.406, 13.358, 4.426], [5.855, 12.773, 3.987], [0.678, 7.858, 9.063], [6.669, 0.492, 0.83], [7.616, 13.099, 11.564], [10.026, 13.85, 8.914], [1.446, 7.115, 5.41], [3.048, 2.227, 7.703], [14.022, 11.311, 7.462], [9.784, 7.018, 8.84], [13.105, 5.638, 3.156], [14.078, 10.492, 11.1], [8.956, 10.762, 13.882], [8.916, 7.099, 12.424], [4.525, 7.209, 11.968], [4.065, 7.16, 8.108], [8.805, 7.861, 4.714], [6.981, 9.113, 9.871], [0.002, 3.96, 14.113], [0.981, 13.585, 12.633], [8.91, 3.475, 11.143], [1.624, 4.613, 10.917], [11.346, 8.246, 1.175], [4.231, 4.353, 5.141], [10.241, 10.33, 10.527], [2.577, 10.59, 3.628], [3.409, 1.948, 13.711], [3.872, 8.278, 0.89]]}}, "structure_relaxed_by_dft": {"cubic_cell_side_angstrom": 14.419, "positions_angstrom": {"Ge": [[6.625, 3.861, 5.53], [4.664, 1.577, 9.434], [9.83, 12.764, 10.8], [14.365, 6.571, 7.142], [12.639, 11.35, 5.463], [9.116, 4.725, 13.43], [13.049, 3.392, 6.561], [0.454, 5.305, 4.075], [11.175, 10.637, 12.93], [9.014, 10.169, 4.939], [1.38, 7.775, 1.719], [11.244, 3.848, 10.423], [4.92, 13.94, 2.27], [14.075, 4.23, 11.805], [2.089, 11.652, 1.743], [9.493, 2.594, 2.49], [4.799, 8.491, 9.963], [9.322, 9.754, 1.297], [12.038, 4.031, 3.874], [12.002, 8.225, 3.449], [0.223, 0.356, 4.658], [2.559, 9.327, 13.211]], "Sb": [[12.903, 12.784, 1.856], [2.479, 5.105, 13.448], [6.81, 2.685, 2.338], [6.629, 8.789, 13.294], [6.856, 7.669, 5.863], [5.11, 9.97, 2.547], [1.463, 0.123, 8.234], [7.731, 6.587, 10.208], [2.066, 1.296, 11.881], [9.778, 5.331, 6.915], [5.901, 1.984, 12.775], [13.627, 13.163, 10.9], [4.861, 5.505, 2.962], [7.377, 13.018, 8.83], [4.414, 0.472, 5.473], [12.466, 1.112, 0.939], [2.505, 9.272, 7.602], [12.794, 9.7, 8.965]], "Se": [[3.436, 1.167, 3.081], [10.575, 10.915, 6.551], [10.834, 4.275, 1.568], [0.747, 10.392, 0.294], [7.647, 5.203, 3.899], [9.175, 11.464, 2.979], [3.477, 10.443, 9.765], [7.02, 1.605, 4.844], [10.032, 0.471, 1.535], [12.25, 7.024, 6.339], [6.924, 10.299, 6.068], [4.751, 7.882, 4.248], [2.255, 5.297, 2.275], [3.974, 14.197, 10.812], [4.111, 12.365, 0.633], [0.917, 13.678, 2.076], [13.632, 0.982, 7.073], [6.684, 4.148, 14.042], [12.345, 5.8, 11.208], [2.431, 13.113, 6.339], [7.514, 8.177, 1.375], [1.021, 7.347, 13.6], [10.941, 3.245, 8.109], [11.434, 13.367, 12.498], [5.207, 3.481, 10.718], [12.939, 2.265, 11.041], [13.745, 9.992, 3.943], [0.255, 4.414, 8.03], [13.698, 2.204, 3.024], [10.268, 2.509, 4.766], [7.324, 4.397, 7.695], [6.564, 0.965, 8.143], [12.367, 13.531, 4.36], [5.645, 12.894, 4.264], [0.616, 8.01, 9.009], [6.775, 0.336, 1.06], [7.578, 13.167, 11.444], [9.875, 13.883, 8.731], [1.558, 7.077, 5.498], [2.886, 2.317, 8.032], [13.908, 11.586, 7.504], [9.941, 6.991, 8.917], [13.584, 6.614, 2.336], [14.111, 10.631, 11.058], [8.851, 11.108, 13.842], [8.756, 7.253, 12.527], [4.765, 7.147, 11.931], [4.06, 7.23, 8.083], [9.083, 7.863, 4.47], [7.058, 9.117, 9.807], [0.273, 3.788, 14.043], [0.829, 13.599, 12.874], [9.038, 3.573, 11.163], [1.78, 4.766, 10.926], [11.409, 8.795, 0.979], [4.296, 4.354, 5.228], [10.253, 10.463, 10.489], [2.74, 10.457, 3.638], [3.506, 1.994, 13.937], [4.237, 8.441, 0.59]]}}, "run_times": ["melt and quench on a learned NEP in LAMMPS, and an anneal on PET-MAD-S 1.6, 6 runs (100 atoms): 854 to 956 s each on 4 vCPUs (AMD EPYC).", "r²SCAN+rVV10 relaxation in VASP, 6 runs (100 atoms): 924 to 1,416 s each on 16 vCPUs (AMD EPYC, Intel Xeon).", "r²SCAN response to a field in VASP, 4 runs (100 atoms): 1,661 to 2,506 s each on 16 vCPUs (AMD EPYC, Intel Xeon).", "r²SCAN+rVV10 force constants in VASP, 4 runs (100 atoms): 514 to 624 s each on 16 vCPUs (AMD EPYC, Intel Xeon).", "r²SCAN+rVV10 elastic constants in VASP, 5 runs (100 atoms): 620 to 1,216 s each on 16 vCPUs (AMD EPYC, Intel Xeon).", "HSE06 levels in VASP, 4 runs (100 atoms): 146 to 219 s each on 16 vCPUs (AMD EPYC, Intel Xeon).", "r²SCAN optical spectrum in VASP, 4 runs (100 atoms): 461 to 686 s each on 16 vCPUs (AMD EPYC, Intel Xeon).", "r²SCAN+rVV10 elastic constants in VASP, with no result: 977 s on 16 vCPUs (Intel Xeon)."]}